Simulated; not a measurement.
{"formula": "Rh5Ga4Al", "space_group": "P4/mmm", "property": "Bader charges", "method": {"name": "r²SCAN, with Bader's analysis of the density", "program": "our DFT code", "known_error": "In our tests on over 100 crystals, our DFT code's and VASP's mean charges of an element differed by 0.01 e in the median, and by about 0.3 e at most, in perchlorates, where our DFT code's match a calculation with all the electrons."}, "notes": ["Sites are numbered by element in the order of the structure's list, and are given only where an element's atoms differ by 0.05 e or more.", "A Bader charge is not an oxidation state: in a salt it's usually smaller, and in an alloy it also counts how the atoms share the space.", "Our own script averages the atoms' charges, and gives any maximum of the density on a bond between two like atoms of a non-metal or metalloid to those atoms.", "Electrons between the atoms, as in an electride, count as an atom's unless the density has a maximum there."], "structure": {"cell": {"a": 2.997, "c": 14.994}, "sites": [["Rh", "1a", 0, 0, 0], ["Rh", "2g", 0, 0, 0.2009], ["Rh", "2g", 0, 0, 0.4011], ["Ga", "2h", 0.5, 0.5, 0.1003], ["Ga", "2h", 0.5, 0.5, 0.301], ["Al", "1d", 0.5, 0.5, 0.5]], "relaxed_in": "r²SCAN", "starting_structure": "a calculated one from the Alexandria database"}, "values": {"mean_charges_e": {"Rh": -0.95, "Ga": 0.66, "Al": 2.09}, "charges_of_unlike_sites_e": {"Rh1": -0.67, "Rh2": -0.67, "Rh3": -1.36}, "mean_basin_volumes_Å3": {"Rh": 17.3, "Ga": 10.8, "Al": 5.1}}, "ground_state": {"method": "r²SCAN", "program": "our DFT code", "energy_above_hull_meV_per_atom": 1, "magnetic_order": "none"}, "run_times": {"this_property": ["Our DFT code, r²SCAN single point with Bader charges (10 atoms, 676 k-points): 23 s on 4 vCPUs (AMD EPYC)."]}}